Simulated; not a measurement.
{"formula": "Ca2Mn2As2N", "space_group": "I4/mmm", "property": "electric field gradients and quadrupole couplings", "method": {"name": "r²SCAN", "program": "dft", "known_error": "In our tests on 74 crystals, none a known magnet or with a U, 83 quadrupole couplings lay typically 10% from the measured ones, but small ones can be far off, and in four salts with nearly degenerate d orbitals Fe's Mössbauer splittings were mostly 1.6 to 3 times too large."}, "notes": ["The gradients are for atoms at rest. Vzz is the tensor's principal value of largest size. A coupling is the size of eQVzz/h, for the isotope's tabulated quadrupole moment Q (Stone, IAEA, INDC(NDS)-0833, 2021).", "The gradients are those of the magnetic state, whose order, uneven filling of the orbitals or slight distortion can give a site a gradient or an asymmetry that the structure's symmetry forbids. Where it makes a site's atoms differ, the largest is given. An NQR line leaves out the hyperfine field of that order, which would split it.", "The remaining notes are on the crystal's structure and ground state.", "r²SCAN can give a metal moments that are too large, or that the real one lacks, and can choose the wrong order."], "caution": "Some of these results are doubtful; see the notes after them.", "values": {"sites": {"Ca": {"Vzz_1e21_V_per_m2": -1.37, "asymmetry": 0.0, "isotope": "43Ca", "quadrupole_coupling_size_MHz": 1.35, "highest_NQR_line_MHz": 0.289}, "Mn": {"Vzz_1e21_V_per_m2": -6.72, "asymmetry": 0.07, "isotope": "55Mn", "quadrupole_coupling_size_MHz": 53.7, "highest_NQR_line_MHz": 16.1}, "As": {"Vzz_1e21_V_per_m2": 4.6, "asymmetry": 0.0, "Vzz_axis": "along c (towards a neighbouring Ca)", "isotope": "75As", "quadrupole_coupling_size_MHz": 34.6, "highest_NQR_line_MHz": 17.3}, "N": {"Vzz_1e21_V_per_m2": -3.76, "asymmetry": 0.0, "isotope": "14N", "quadrupole_coupling_size_MHz": 1.86, "highest_NQR_line_MHz": 1.39}}}, "structure": {"cell": {"a": 4.128, "c": 14.961}, "sites": [["Ca", "4e", 0, 0, 0.1641], ["Mn", "4c", 0, 0.5, 0], ["As", "4e", 0, 0, 0.3716], ["N", "2a", 0, 0, 0]], "relaxed_in": "r²SCAN", "starting_structure": "a calculated one from the Alexandria database"}, "ground_state": {"method": "r²SCAN", "program": "dft", "energy_above_hull_meV_per_atom": 0, "magnetic_order": "antiferromagnetic"}, "notes_on_the_results": {"notes": ["By Löwdin's projections, As's p orbital along the axis of Vzz holds 1.42 electrons, and the two across it 1.43 each on average. These counts move charge from anions to cations, so they compare only between sites with like neighbours, and to about 0.03 electron. In our tests an imbalance of under 0.2 electron followed the gradient poorly.", "At Ca, Mn and N, a coarser mesh of k-points may change the gradient by up to a quarter, or by 0.04 × 10²¹ V/m² where it is small."]}, "run_times": {"this_property": ["r²SCAN single point with electric field gradients, 2 runs (14 atoms, spin-polarised): 30 s (392 k-points) and 34 s (726 k-points) on 16 vCPUs (Intel Xeon).", "r²SCAN single point (14 atoms, 392 k-points, spin-polarised): 34 s on 16 vCPUs (Intel Xeon).", "Together these used 26 vCPU-minutes."]}}